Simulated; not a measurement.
{"step": "MoF6* + BH2* → MoF5* + BH2F*", "face": "Mo(111)", "about": "Part of a network of reactions for the thermal atomic layer deposition of Mo on itself. The slab was cut from the crystal at rev-vdW-DF2's lattice (a = 3.149 Å), and is 9.7 Å thick, with its lowest 50% of atoms held. In rev-vdW-DF2 its surface energy is 8% above that of the lowest face that was tried, (110). In rev-vdW-DF2's tests of this slab with Cl, CO and an adatom, a finer k-mesh than the energies' moved an energy of adsorption by up to 0.03 eV (1.5%), a wider cell (where the site was the same) by 0.010 eV (0.6%), and more held layers by 0.06 eV (3.7%), where the percentages are of those energies' mean size.", "method": "Plane-wave PAW DFT in our DFT code. rev-vdW-DF2 made the structures and vibrations, from starts that learned potentials proposed, and r²SCAN+rVV10, optB88-vdW and RPBE are single points on those structures. optB88-vdW is close kin to rev-vdW-DF2, so their agreement shows little, and RPBE has no dispersion, so it binds large fragments too weakly. A star marks what is adsorbed. Each fragment is alone in its cell on a clean face, where a film that grows is crowded and rough. Energies are electronic, with no zero-point energy unless they say so. The slab is Mo84, with its lowest 42 atoms held, in a cell of 1.20 nm² by 27.5 Å, with a dipole correction. Its k-mesh is 2×2 shifted for structures and 3×3 shifted for energies, which are extrapolated from a Gaussian smearing of 0.2 eV. Each energy had a search for lower electronic states. rev-vdW-DF2's also tested for a magnet, and the other methods have spin only where it found one. Wavenumbers are with the slab held still, so by the reduced mass the stretch of a bond to one of its atoms is too low, by up to about half where that atom is much the lighter. Reactants and products are each at their lowest found, and apart, from runs that aren't among those timed here. For a metal complex that any cycle doses, a whole silane, H2, O2, O3 and N2O, that is only among the forms in which it lands from the gas. Atoms count as bonded within 1.22 times the sum of their covalent radii plus 0.1 Å, and hollows of different stacking aren't told apart.", "search": "The learned potential PET-MAD began 36 scans and 80 guesses with the bonds half made, and refined the lowest. Another learned potential climbed from 32 copies of the lowest tops. DFT tried 2 of the lowest paths, and a lower one may exist. Moves between sites and conformers are taken to be faster than the step. One calculator jumped between all these structures, which is the likely cause of any warning on its trajectory's energy.", "known_errors": ["Against 15 barriers of small molecules on Ru, Rh, Ir and NiAl, derived from measurements (three are those of functionals that match molecular beams, one of them RPBE), the mean absolute error was 0.41 eV (46% of the mean size) in rev-vdW-DF2, 0.50 (55%) in r²SCAN+rVV10, 0.35 (39%) in optB88-vdW and 0.16 (18%) in RPBE. On average rev-vdW-DF2 put the 7 from the gas 0.56 eV (77%) too low, the 5 splittings on the surface 0.29 eV (31%) too low and the 3 recombinations 0.28 eV (22%) too high. In rev-vdW-DF2, 29 differences between them of over 0.2 eV (0.87 on average) were 58% off, and 86% had the right sign. So rev-vdW-DF2 missed our pass mark (0.2 eV and 25%, with differences under 50% off and 85% right in sign). RPBE met it. Trends between faces are barely tested. No measured case had a halogen, a precursor or a large ligand, or was on Mo or a silicide.", "In all 26 whole reactions that were checked against tabulated enthalpies (of metal halides, carbonyls and RuO₄), all four methods put the way from the gaseous precursor to the film too far uphill, by a mean 1.6 to 1.9 eV a molecule (47% to 57% of the mean size). Their spread doesn't show this error, and how it's shared among the steps is unknown.", "A random 162 steps were searched again on PET-MAD alone, about three times as hard and from another seed. In rev-vdW-DF2 its top was over 0.1 eV lower (about 14% of a typical barrier) in 24, and that much higher in 11. Only 10 of the lower ones were converged saddles that lead to the products, and those were at most 0.5 eV lower.", "As a test of the program alone, VASP made r²SCAN+rVV10 single points on the same structures for 1099 steps of smaller fragments without spin. Its barriers differed from our DFT code's by a mean 0.004 eV (0.6% of their mean size), and by at most 0.03."], "outcome": "On the lowest proposed path DFT couldn't converge this step's saddle, so the barrier is only an estimate, which may be too high or too low. The top is no stationary point: DFT relaxed it with its reacting coordinates held where PET-MAD's path was highest, and with springs on any other bond within the adsorbate that was about to part. Its distances from the slab were held too, as a first relaxation slid away from that point or was otherwise unsound. ", "reaction_energy_eV": {"rev-vdW-DF2": -1.75, "r²SCAN+rVV10": -1.81, "optB88-vdW": -1.59, "RPBE": -0.91, "range": "0.90 eV, 59% of their mean size (0.22 eV without RPBE)", "signs": "agree"}, "in_rev-vdW-DF2": {"apart": {"MoF6*": "F to 1 Mo (×3)", "BH2*": "B to 4 Mo; H to 1 Mo (×2)", "MoF5*": "Mo to 7 Mo; F to 2 Mo (×2); F to 1 Mo (×2)", "BH2F*": "B to 3 Mo; H to 1 Mo (×2); F to 1 Mo"}, "at_the_top": {"bonds_to_the_slab_Å": {"Mo1–Mo(s)": [3.45], "F3–Mo(s)": [2.19, 2.33], "F5–Mo(s)": [2.15, 2.28], "F6–Mo(s)": [2.15], "F7–Mo(s)": [2.12], "B8–Mo(s)": [2.26, 2.29, 2.35, 2.37], "H9–Mo(s)": [1.95], "H10–Mo(s)": [1.94]}, "own_bonds_Å": {"Mo1–F2": 1.86, "Mo1–F3": 2.24, "Mo1–F4": 1.89, "Mo1–F5": 2.43, "Mo1–F6": 2.01, "Mo1–F7": 2.02, "B8–H9": 1.27, "B8–H10": 1.29}, "bader_charge_e": -2.45, "bader_charges_e": {"Mo1": 2.21, "F2": -0.56, "F3": -0.73, "F4": -0.58, "F5": -0.72, "F6": -0.67, "F7": -0.68, "B8": 0.34}, "work_function_eV": {"clean": 4.27, "with_it": 5.24}, "d_band_centre_of_the_bonded_atoms_when_clean_eV": -0.16, "moment_of_the_cell_μB": 1.96, "largest_move_of_a_slab_atom_Å": 0.26, "wavenumbers_cm-1": "108i 36i 13i 51 86 110 127 151 183 206 217 227 260 284 310 321 344 349 381 408 443 444 479 571 617 633 1028 1377 1906 2031"}}, "notes": ["MoF6* is taken as it lands from the gas, with no full bond from its Mo to the slab. A form with one may be much lower, and may be the one in which it lands on another face.", "In r²SCAN+rVV10 the top lies below the reactants or the products, so the barrier is only the rise to the higher of those."], "run_times": ["a search for a fragment's poses with the learned potential PET-MAD (91 atoms): 872 s on 16 vCPUs (Intel Xeon).", "a search for a step's saddles with the learned potential PET-MAD (94 atoms): 4,014 s on 16 vCPUs (Intel Xeon).", "rev-vdW-DF2 search for a saddle and its ends in our DFT code, with the learned potential PET-MAD choosing the steps (94 atoms): 31,730 s on 16 vCPUs (Intel Xeon).", "rev-vdW-DF2 relaxation of a slab in our DFT code (84 atoms): 71 s on 16 vCPUs (Intel Xeon).", "rev-vdW-DF2 single point on a slab in our DFT code, with a search for lower electronic states, 3 runs (84 to 94 atoms): 73 to 692 s each on 16 vCPUs (AMD EPYC, Intel Xeon).", "r²SCAN+rVV10 single point on a slab in our DFT code, with a search for lower electronic states, 2 runs (84 to 94 atoms): 220 to 1,035 s each on 16 vCPUs (AMD EPYC).", "optB88-vdW single point on a slab in our DFT code, with a search for lower electronic states, 2 runs (84 to 94 atoms): 70 to 1,247 s each on 16 vCPUs (AMD EPYC, Intel Xeon).", "RPBE single point on a slab in our DFT code, with a search for lower electronic states, 2 runs (84 to 94 atoms): 80 to 371 s each on 16 vCPUs (AMD EPYC).", "searches for saddles and their ends with a learned potential, and not DFT (94 atoms): 39 s on one shared H100.", "rev-vdW-DF2 relaxation of a held top in our DFT code, with the learned potential PET-MAD choosing the steps (94 atoms): 760 s on 16 vCPUs (AMD EPYC).", "rev-vdW-DF2 force constants of an adsorbate by finite differences in our DFT code, 2 runs (94 atoms): 1,107 to 1,176 s each on 16 vCPUs (AMD EPYC)."]}